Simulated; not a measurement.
{"formula": "Ag2ZnGeSe4", "space_group": "I-4", "property": "point defect", "of": {"defect": "Ag on Zn's site"}, "method": {"name": "HSE06 supercell at one k-point, with the atoms held where r²SCAN left them after a search in PBEsol, and corrected for its size", "program": "VASP 6.6.1, with our DFT code for the band gap and the permittivities, and pydefect 0.10.1 for the correction", "known_error": "This sort of defect wasn't checked systematically, but donors' levels deeper than 0.1 eV were 0.3 eV from measured ones on average, and anion vacancies' 0.5 eV."}, "notes": ["Charges from +3 to −3 were calculated, in a supercell of 48 atoms whose images lie 11.0 Å apart. There, at one mean-value k-point, away from Γ, VASP relaxed 22 defect structures with PBEsol, and then, with r²SCAN, the best at each charge that the defect held. A relaxation stops, often at its first step in the second functional, once it is predicted to gain under 4 meV more in the first or 8 meV in the second, and that gain is counted. One that runs out of steps may have up to 50 meV left. The size correction (after Kumagai and Oba) uses a static permittivity of 11.1 to 11.2 by axis.", "Where Ag has a partly filled d or f shell, its levels are less sure, since its structures and spins come from semilocal functionals, and a hybrid too can misplace such a shell.", "Only the nearest neighbours are listed, so longer bonds may be left out.", "The remaining notes are on the crystal's structure and ground state.", "r²SCAN puts Cu's and Ag's filled d levels too high, so such a compound's gap is typically 0.6 to 1.1 eV too narrow, and can close."], "caution": "Some of these results are doubtful; see the notes after them.", "structure": {"cell": {"a": 6.005, "c": 11.012}, "sites": [["Ag", "2a", 0, 0, 0], ["Ag", "2c", 0, 0.5, 0.25], ["Zn", "2b", 0, 0, 0.5], ["Ge", "2d", 0, 0.5, 0.75], ["Se", "8g", 0.2171, 0.2576, 0.6261]], "relaxed_in": "r²SCAN", "starting_structure": "a guess, made by putting other elements into another crystal's structure, and relaxing or resizing it with learned potentials"}, "values": {"host_band_gap_eV": 1.26, "stable_charges": [0, -1], "transition_levels": [{"charges": "0/-1", "above_valence_band_eV": null, "below_conduction_band_eV": null}]}, "ground_state": {"method": "r²SCAN", "program": "our DFT code", "energy_above_hull_meV_per_atom": 0, "magnetic_order": "none"}, "notes_on_the_results": {"notes": ["VASP then ran HSE06 on three of the defect's structures and on the perfect cell, with the atoms held. Those are the states that were stable in r²SCAN or might become so, with any other spin that lay lowest in PBEsol but that neither of the two could hold, and the hybrid hasn't tested any other charge. The valence-band top is the perfect cell's highest level, moved by r²SCAN's step from its k-point to the true top, and the gap of 1.3 eV is HSE06's by our DFT code.", "A carrier that is widely spread in r²SCAN isn't shown to be localised in the hybrid. In so small a cell its exchange with itself and the size correction then make its level too deep, so that isn't settled. In our tests such acceptors came out 0.15 to 0.35 eV deeper than measured.", "As the Fermi level rises through the gap, the defect's charge goes from 0 to −1. (0/−1) isn't settled, and came out 0.32 eV above the valence-band top and 0.94 eV below the conduction-band bottom. No positive state was found to be stable in the gap (though the crossing (+1/0) lies only 0.04 eV inside the valence band).", "Counting from the valence-band top, the study from r²SCAN's energies, in the same gap, has (0/−1) at 0.15 eV. Not all of that study's levels are settled.", "At a charge of −1, it has 4 Se at 2.60 Å, where Zn had 4 Se at 2.45 Å. At a charge of 0, with one unpaired electron and 50% of the atoms' spin on four Se and one Ag, it has 4 Se at 2.57 to 2.61 Å, where Zn had 4 Se at 2.45 Å."]}, "run_times": {"this_property": ["Our DFT code, r²SCAN single point (8 atoms, 4×4×4 k-mesh): 9 s on 4 vCPUs (AMD EPYC).", "Our DFT code, HSE06 single point with band energies (8 atoms, 75 k-points, bands at 2 k-points): 84 s on 16 vCPUs (AMD EPYC).", "Our DFT code, r²SCAN single point with band energies (8 atoms, 5×5×5 k-mesh, bands at 4 k-points): 14 s on 4 vCPUs (AMD EPYC).", "Our DFT code, r²SCAN DFPT Γ-point phonons, permittivity and Born charges with their ground state (8 atoms, 200 k-points, further k-points of its own for the field's response): 1.9 min on 16 vCPUs (AMD EPYC).", "pydefect, finite-size charge corrections, 27 runs: 2 to 3 s each on 4 vCPUs, summing to 59 s.", "Its runs, timed or not, include those on the perfect crystal, and the semilocal search for the defect's structures."]}}